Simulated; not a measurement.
{"formula": "DyNiSn", "space_group": "Pnma", "property": "optical response and colour of a metal", "method": {"name": "r²SCAN", "program": "our DFT code", "known_error": "In our tests on 21 metals, its reflectance near 633 nm missed the measured one by 4 percentage points in the median, but by 19 to 28 in copper, TiN and AuAl₂, and in an earlier test by 38 in VN."}, "notes": ["The spectrum is that of independent particles, without local fields or spin–orbit coupling. The free electrons' damping isn't calculated, but taken as 0.1 eV. The transitions between bands are smeared by 0.1 eV, and their lifetimes, which would smooth peaks and dips, are left out.", "A reflectance is a flat surface's at normal incidence, and the colour is that of its mirror reflection in daylight. They and ε are means over polarisations. The film is free-standing and has that mean ε, and the sunlight is AM1.5G. The sphere is far smaller than the wavelength, and a value for a range is a mean over photon energy.", "The 4f electrons of Dy are held in the core, so every transition from or to them is missing.", "The lowest plasmon is taken as the first energy at which ε₁ rises through zero with an ε₂ under 2, or under 5 if that zero is sharp. The strongest peak of energy loss can lie far higher. Over 8 eV ε₁ often grazes zero, so the plasmon can be many eV wide, and another zero could have counted. Its energy hasn't been tested against measurement.", "The remaining notes are on the crystal's structure and ground state.", "Dy is calculated as trivalent, with its 4f electrons held in the core, so their moment and levels are left out. Its PAW file is pslibrary's, regenerated with an added f projector that was set by agreement with VASP.", "The ground state's values with spin–orbit coupling are our DFT code's without it, plus the changes that VASP finds in r²SCAN, since our DFT code can't add it with our PAW files that hold 4f electrons in the core."], "caution": "The crystal's structure or ground state is in some doubt; see the notes after the results.", "structure": {"cell": {"a": 7.116, "b": 4.446, "c": 7.613}, "sites": [["Dy", "4c", -0.0143, 0.25, 0.2027], ["Ni", "4c", 0.1994, 0.25, 0.5843], ["Sn", "4c", 0.31, 0.25, 0.9125]], "relaxed_in": "r²SCAN", "starting_structure": "a measured one from the Crystallography Open Database"}, "values": {"unscreened_plasma_energy_of_free_electrons_eV": 3.51, "least_unscreened_plasma_energy_over_polarisations_eV": 3.11, "polarisation_of_plasmon_and_onset": "along b", "lowest_plasmon_eV": 14.67, "interband_onset_eV": null, "reflectance_percent": {"450 nm": 43, "550 nm": 42, "633 nm": 48, "650 nm": 49}, "permittivity_at_633_nm": {"ε1": 1.8, "ε2": 15}, "interband_ε2": {"0.5 eV": 34, "0.75 eV": 18, "1 eV": 20, "1.25 eV": 19, "1.5 eV": 19, "2 eV": 14, "3 eV": 12, "5 eV": 9.1}, "colour_CIELAB": {"L*": 72, "a*": 3, "b*": 1, "C*": 4}, "sunlight_absorbed_by_an_opaque_piece_percent": 50, "daylight_through_a_10_nm_film_percent": 33, "width_of_hyperbolic_range_eV": 0.0, "absorption_of_a_small_sphere_in_water_um2_per_um3": {"400 to 700 nm": 16, "700 to 1350 nm": 6.9}, "mean_interband_ε2_from_800_to_2500_nm": 20}, "ground_state": {"method": "r²SCAN", "program": "our DFT code", "energy_above_hull_meV_per_atom": 0, "magnetic_order_without_4f_moments": "none"}, "notes_on_the_results": {"notes": ["The free electrons' plasma energy is 3.51 eV (3.1 along a, 4.2 along b and 3.1 along c). The plasmon is given for light polarised along b, where the crystal conducts best. That polarisation's ε₁ first rises through zero at 1.20 eV, but with an ε₂ of 11 that is too damped to count as a plasmon. The lowest zero that is sharp, or has little loss, is the plasmon at 14.67 eV.", "For light polarised along b, the ε₂ of the transitions between bands is already over 1 at 0.3 eV, the lowest energy that is looked at, so no onset is given. A clear window, in which it stays under 1 just above the plasmon, is looked for only where the plasmon lies under 5 eV.", "At 633 nm, by axis, ε is −4.2 + 12i along a, 4.7 + 9.9i along b and 4.8 + 24i along c. Depending on the polarisation, it reflects 54% along a, 36% along b and 54% along c, a contrast of 18 points.", "The absorption of a small sphere of it in water has no strong, clear peak between 0.5 and 5 eV, but rises to 54 μm² per μm³ by 5 eV. The sphere's plasmon needs ε₁ near −3.5 and a small ε₂.", "From 1.25 eV to 2.18 eV, ε₁ is negative for one polarisation and positive for another, and that is the widest of several such stretches. But to count as hyperbolic it has to be larger in size than ε₂ in both, and no such range is 0.05 eV wide. Within that stretch it comes nearest at 1.86 eV, where ε is −5.6 + 14i along a, 3.7 + 11i along b and 8.8 + 23i along c.", "The remaining notes are on the crystal's structure and ground state.", "Learned potentials relaxed some other structures of this formula and put them higher, and DFT didn't calculate them, so one may still be lower."]}, "run_times": {"this_property": ["Our DFT code, r²SCAN single point with independent-particle optics (12 atoms, 240 k-points, 120-point k-mesh for the optics, 198 bands, k·p interpolation between the k-points): 3.0 min on 4 vCPUs (AMD EPYC)."]}}